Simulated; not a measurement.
{"formula": "ScVPt2Sn2", "space_group": "Pmn2_1", "property": "orbital make-up of the electronic states", "method": {"name": "r²SCAN, with Löwdin's projections of the states", "program": "our DFT code", "known_error": "In our tests on 61 crystals, our DFT code and VASP agreed within 0.05 eV on a centre and 1 point on a share nine times in ten, but another choice of orbitals often changes a share by 10 to 60% of itself, and typically moves a centre by 0.1 eV, or by 0.3 for an early metal's d and 0.7 for a metal's p."}, "notes": ["Our DFT code projects the states on free atoms' orbitals, made orthogonal by Löwdin's method, and our own script averages over energy, so counts and shares are approximate.", "A shell's centre is the mean energy of the middle 80% of its filled states, over all its element's atoms, and its marks are the means around their 10% and 90% points. Its count includes its share of the bonds, so a formally empty shell has one too.", "Energies are from the valence-band top, and states are counted down to −12 eV, or −17 for Sc 3d, V 3d, Sn 5s and Sn 5p. A shell may have gaps between its marks, so its centre is a mean and needn't be a level. Weight in a distant band can pull a mark far out, and the centre too.", "The shares of the highest filled and the lowest empty state are means over any states that are degenerate with them. Those within 0.3 eV can differ, since a flatter band nearby can outweigh that state.", "The rest of the states lies in shells that aren't named, such as most elements' outer s, or in no orbital, as between the atoms. Most metals' empty p shells aren't projected on, so their neighbours' counts and shares take in part of that weight.", "The d shell of Sc is wide enough to take in part of the neighbours' states, so its weight in the filled states can be too high.", "These states are calculated without spin–orbit coupling, which would split Pt 5d and Sn 5p.", "The remaining notes are on the crystal's structure and ground state.", "In an intermetallic compound, boride, carbide or silicide of a transition metal, the gap in r²SCAN can be too wide as well as too narrow.", "r²SCAN can choose the wrong magnetic order, or give one to a crystal that really has none."], "caution": "The crystal's structure or ground state is in some doubt; see the notes after the results.", "values": {"filled_shells": {"Sc 3d": {"electrons_per_atom": 1.8, "centre_eV": -2.08, "lower_mark_eV": -5.7, "upper_mark_eV": -0.3}, "V 3d": {"electrons_per_atom": 3.8, "centre_eV": -1.58, "lower_mark_eV": -4.4, "upper_mark_eV": -0.3}, "Pt 5d": {"electrons_per_atom": 8.9, "centre_eV": -3.89, "lower_mark_eV": -5.0, "upper_mark_eV": -2.5}, "Sn 5s": {"electrons_per_atom": 1.4, "centre_eV": -7.69, "lower_mark_eV": -9.2, "upper_mark_eV": -2.6}, "Sn 5p": {"electrons_per_atom": 3.0, "centre_eV": -2.91, "lower_mark_eV": -5.4, "upper_mark_eV": -0.5}}, "shares_within_0.3_eV_of_the_valence_band_top_percent": {"V 3d": 37, "Sc 3d": 23, "Sn 5p": 23, "Pt 5d": 9, "Sn 5s": 1, "the rest": 7}, "shares_within_0.3_eV_of_the_conduction_band_bottom_percent": {"V 3d": 63, "Sn 5p": 12, "Pt 5d": 9, "Sc 3d": 9, "Sn 5s": 2, "the rest": 5}, "shares_of_the_highest_filled_state_percent": {"V 3d": 37, "Sc 3d": 29, "Sn 5p": 19, "Pt 5d": 8, "Sn 5s": 1, "the rest": 6}, "shares_of_the_lowest_empty_state_percent": {"V 3d": 67, "Pt 5d": 12, "Sn 5p": 8, "Sc 3d": 5, "Sn 5s": 4, "the rest": 4}}, "structure": {"cell": {"a": 4.424, "b": 8.802, "c": 6.247}, "sites": [["Sc", "2a", 0, 0.1239, 0], ["V", "2a", 0, 0.625, 0.0097], ["Pt", "2a", 0, 0.3842, 0.2646], ["Pt", "2a", 0, 0.8624, 0.2436], ["Sn", "2a", 0, 0.1262, 0.4949], ["Sn", "2a", 0, 0.624, 0.5198]], "relaxed_in": "r²SCAN", "starting_structure": "a calculated one from the Open Quantum Materials Database"}, "ground_state": {"method": "r²SCAN", "program": "our DFT code", "energy_above_hull_meV_per_atom": 0, "magnetic_order": "antiferromagnetic"}, "notes_on_the_results": {"notes": ["The remaining notes are on the crystal's structure and ground state.", "In its magnetic order, a distortion shifts atoms by up to 0.01 Å, which is averaged out in the structure that is given.", "The ground state's band edges weren't searched for again with spin–orbit coupling, so its gap with that may be too wide."]}, "run_times": {"this_property": ["Our DFT code, r²SCAN single point with density of states (24 atoms, 4×4×4 k-mesh, 448-point k-mesh for the density of states, spin-polarised): 5.9 min on 16 vCPUs (AMD EPYC)."]}}